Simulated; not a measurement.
{"material": "amorphous Ga₀.₇Al₀.₃O₀.₉₁N₀.₃₉ on GaN", "family": "amorphous insulators on GaN and silicon carbide", "design": {"channel": "GaN", "host": "Ga", "guest": "Al", "share": 0.3, "nitrogen": 0.3}, "what": "one periodic stack of amorphous Ga₀.₇Al₀.₃O₀.₉₁N₀.₃₉ and GaN(0001), with two interfaces", "formula": "Al18Ga162H18N146O60", "method": "Quenched from the melt with the learned potential PET-MAD, and partly relaxed in r²SCAN with the channel's inner planes held. The barriers use this stack's line-up, HSE06 edges for the channel, and dielectric-dependent PBE0 edges for the vibrating glass. The channel is two mirrored halves, whose backs are capped with hydrogen and face each other across a gap.", "check_against_measurements": {"summary": "Barriers for holes were compared with 18 photoemission values from three groups, mostly of simple oxides on GaN. A change of insulator within one group's values was 0.63 eV off, against 1.03 eV for predicting no change, but among the metal oxides alone it was hardly better than predicting no change. Barriers for electrons failed the same check (1.6 eV off, no better than no change), and oxynitrides, the interface's own dipole and the other properties are unchecked.", "properties": {"barrier for holes": {"bar": "missed, with an error in a change of 0.63 eV, where 0.5 was allowed and predicting no change gives 1.03", "least_change_taken_as_resolved": "0.65 eV"}}, "failed": {"barrier for electrons": "an error in a change of 1.63 eV, against a bar of 0.50 and 1.60 for predicting no change"}}, "known_limit": "Against 12 measured cases on GaN and SiC, ten of this method's conduction edges were within about 0.8 eV, as often high as low. MgO's was about 3 eV too low, and that of an oxide of Al and Ti 1.5 eV too high. So a change in the barrier for electrons between insulators was no better than predicting none.", "caveats": ["By our own rule, a cell is partly crystallised if its cations' strongest Bragg peak is over half a perfect crystal's. Glassy ones have 0.15 to 0.4 of it, and some lie between.", "The hybrid's gaps of these glasses can miss those of real films by about 2 eV either way. Silica's is 9.9 eV against a measured 8.9 (Afanas'ev and Stesmans, 2000), and MgO's barriers on GaN are 2.3 eV for holes and 0.1 for electrons, against a measured 1.2 and 2.8 (Supardan and colleagues, 2019)."], "against_photoemission": "This very pair wasn't compared. In the check's Ga₂O₃ on GaN, the insulator's conduction edge over the channel's valence edge is 0.38 eV below one group's measured value, and the barrier for holes is within 0.1 eV of one group's measured value. Nitrogen moves the valence edge, and this design may miss by another amount.", "quench_ps": 13.8, "partly_crystallised": false, "strongest_bragg_peak_of_the_cations": 0.264, "barriers_ev": {"electrons": 0.671, "holes": 0.206}, "r2scan_gap_at_one_k_point_ev": 1.41, "largest_force_left_ev_angstrom": 0.039, "structure_from_learned_potential": {"lattice_angstrom": [[9.567, 5.524, 0.0], [-9.567, 5.524, 0.0], [0.0, 0.0, 48.153]], "sites_fractional": [["Ga", 0.9943, 0.4942, 0.5813], ["Ga", 0.1674, 0.8339, 0.5803], ["Ga", 0.0034, 0.9995, 0.5807], ["Ga", 0.1652, 0.3317, 0.5811], ["Ga", 0.3361, 0.6639, 0.5818], ["Ga", 0.3364, 0.1735, 0.5843], ["Ga", 0.5033, 0.5002, 0.5857], ["Ga", 0.6663, 0.8287, 0.5806], ["Ga", 0.4974, 0.9982, 0.5835], ["Ga", 0.6685, 0.3313, 0.5835], ["Ga", 0.8335, 0.6654, 0.5849], ["Ga", 0.8306, 0.1601, 0.5816], ["N", 0.1669, 0.6636, 0.5693], ["N", 0.3331, 0.0039, 0.57], ["N", 0.1688, 0.1672, 0.5684], ["N", 0.3366, 0.4971, 0.5702], ["N", 0.4997, 0.8321, 0.5695], ["N", 0.5048, 0.3361, 0.5708], ["N", 0.6671, 0.6618, 0.5695], ["N", 0.8336, 0.9966, 0.5682], ["N", 0.6658, 0.165, 0.5693], ["N", 0.8308, 0.4998, 0.5695], ["N", 0.9977, 0.8289, 0.5689], ["N", 0.9971, 0.3297, 0.5684], ["Ga", 0.1666, 0.666, 0.5286], ["Ga", 0.3339, 0.0016, 0.5291], ["Ga", 0.1674, 0.1666, 0.5284], ["Ga", 0.3347, 0.4995, 0.5291], ["Ga", 0.5001, 0.8337, 0.5287], ["Ga", 0.5008, 0.3341, 0.5297], ["Ga", 0.6668, 0.665, 0.5291], ["Ga", 0.8336, 0.9999, 0.5282], ["Ga", 0.6666, 0.1669, 0.5289], ["Ga", 0.8324, 0.5002, 0.529], ["Ga", 0.9987, 0.832, 0.5285], ["Ga", 0.9995, 0.3327, 0.5282], ["N", 0.0, 0.5, 0.5154], ["N", 0.1667, 0.8333, 0.5154], ["N", 0.0, 0.0, 0.5154], ["N", 0.1667, 0.3333, 0.5154], ["N", 0.3333, 0.6667, 0.5154], ["N", 0.3333, 0.1667, 0.5154], ["N", 0.5, 0.5, 0.5154], ["N", 0.6667, 0.8333, 0.5154], ["N", 0.5, 0.0, 0.5154], ["N", 0.6667, 0.3333, 0.5154], ["N", 0.8333, 0.6667, 0.5154], ["N", 0.8333, 0.1667, 0.5154], ["Ga", 0.0, 0.5, 0.4748], ["Ga", 0.1667, 0.8333, 0.4748], ["Ga", 0.0, 0.0, 0.4748], ["Ga", 0.1667, 0.3333, 0.4748], ["Ga", 0.3333, 0.6667, 0.4748], ["Ga", 0.3333, 0.1667, 0.4748], ["Ga", 0.5, 0.5, 0.4748], ["Ga", 0.6667, 0.8333, 0.4748], ["Ga", 0.5, 0.0, 0.4748], ["Ga", 0.6667, 0.3333, 0.4748], ["Ga", 0.8333, 0.6667, 0.4748], ["Ga", 0.8333, 0.1667, 0.4748], ["N", 0.1667, 0.6667, 0.4615], ["N", 0.3333, 1.0, 0.4615], ["N", 0.1667, 0.1667, 0.4615], ["N", 0.3333, 0.5, 0.4615], ["N", 0.5, 0.8333, 0.4615], ["N", 0.5, 0.3333, 0.4615], ["N", 0.6667, 0.6667, 0.4615], ["N", 0.8333, 1.0, 0.4615], ["N", 0.6667, 0.1667, 0.4615], ["N", 0.8333, 0.5, 0.4615], ["N", 0.0, 0.8333, 0.4615], ["N", 1.0, 0.3333, 0.4615], ["Ga", 0.1667, 0.6667, 0.4209], ["Ga", 0.3333, 1.0, 0.4209], ["Ga", 0.1667, 0.1667, 0.4209], ["Ga", 0.3333, 0.5, 0.4209], ["Ga", 0.5, 0.8333, 0.4209], ["Ga", 0.5, 0.3333, 0.4209], ["Ga", 0.6667, 0.6667, 0.4209], ["Ga", 0.8333, 1.0, 0.4209], ["Ga", 0.6667, 0.1667, 0.4209], ["Ga", 0.8333, 0.5, 0.4209], ["Ga", 0.0, 0.8333, 0.4209], ["Ga", 1.0, 0.3333, 0.4209], ["N", 0.0, 0.5, 0.4076], ["N", 0.1667, 0.8333, 0.4076], ["N", 0.0, 0.0, 0.4076], ["N", 0.1667, 0.3333, 0.4076], ["N", 0.3333, 0.6667, 0.4076], ["N", 0.3333, 0.1667, 0.4076], ["N", 0.5, 0.5, 0.4076], ["N", 0.6667, 0.8333, 0.4076], ["N", 0.5, 0.0, 0.4076], ["N", 0.6667, 0.3333, 0.4076], ["N", 0.8333, 0.6667, 0.4076], ["N", 0.8333, 0.1667, 0.4076], ["Ga", 0.0, 0.5, 0.3669], ["Ga", 0.1667, 0.8333, 0.3669], ["Ga", 0.0, 0.0, 0.3669], ["Ga", 0.1667, 0.3333, 0.3669], ["Ga", 0.3333, 0.6667, 0.3669], ["Ga", 0.3333, 0.1667, 0.3669], ["Ga", 0.5, 0.5, 0.3669], ["Ga", 0.6667, 0.8333, 0.3669], ["Ga", 0.5, 0.0, 0.3669], ["Ga", 0.6667, 0.3333, 0.3669], ["Ga", 0.8333, 0.6667, 0.3669], ["Ga", 0.8333, 0.1667, 0.3669], ["N", 0.1667, 0.6667, 0.3536], ["N", 0.3333, 1.0, 0.3536], ["N", 0.1667, 0.1667, 0.3536], ["N", 0.3333, 0.5, 0.3536], ["N", 0.5, 0.8333, 0.3536], ["N", 0.5, 0.3333, 0.3536], ["N", 0.6667, 0.6667, 0.3536], ["N", 0.8333, 1.0, 0.3536], ["N", 0.6667, 0.1667, 0.3536], ["N", 0.8333, 0.5, 0.3536], ["N", 0.0, 0.8333, 0.3536], ["N", 1.0, 0.3333, 0.3536], ["H", 0.3333, 1.0, 0.3325], ["H", 0.1667, 0.1667, 0.3325], ["H", 0.3333, 0.5, 0.3325], ["H", 0.5, 0.8333, 0.3325], ["H", 0.6667, 0.6667, 0.3325], ["H", 0.6667, 0.1667, 0.3325], ["H", 0.8333, 0.5, 0.3325], ["H", 0.0, 0.8333, 0.3325], ["H", 1.0, 0.3333, 0.3325], ["Ga", 0.9979, 0.4992, 0.0014], ["Ga", 0.1644, 0.8347, 0.9966], ["Ga", 0.0001, 0.0009, 0.0023], ["Ga", 0.1734, 0.3332, 0.001], ["Ga", 0.3264, 0.6592, 0.9966], ["Ga", 0.3356, 0.1655, 0.0013], ["Ga", 0.5055, 0.5046, 0.0007], ["Ga", 0.6672, 0.8299, 0.9998], ["Ga", 0.4984, 0.0007, 0.001], ["Ga", 0.6717, 0.3355, 0.9998], ["Ga", 0.8379, 0.667, 0.0026], ["Ga", 0.8323, 0.1619, 0.0013], ["N", 0.167, 0.6684, 0.012], ["N", 0.3315, 0.9969, 0.0137], ["N", 0.1692, 0.1657, 0.0146], ["N", 0.3378, 0.5029, 0.0138], ["N", 0.4969, 0.8291, 0.0105], ["N", 0.5041, 0.3351, 0.0122], ["N", 0.671, 0.6677, 0.0141], ["N", 0.8306, 0.9963, 0.0144], ["N", 0.6673, 0.1671, 0.0136], ["N", 0.833, 0.4988, 0.0146], ["N", 0.0017, 0.8348, 0.0136], ["N", 0.001, 0.3304, 0.0129], ["Ga", 0.1679, 0.6681, 0.053], ["Ga", 0.3322, 0.9988, 0.0539], ["Ga", 0.1672, 0.1669, 0.0546], ["Ga", 0.334, 0.5012, 0.0539], ["Ga", 0.4989, 0.8319, 0.0529], ["Ga", 0.5008, 0.3338, 0.0537], ["Ga", 0.6672, 0.667, 0.0544], ["Ga", 0.8328, 0.9993, 0.0545], ["Ga", 0.6667, 0.1669, 0.0541], ["Ga", 0.8332, 0.4994, 0.0547], ["Ga", 0.0014, 0.8338, 0.0541], ["Ga", 0.0003, 0.3329, 0.0539], ["N", 0.0, 0.5, 0.0672], ["N", 0.1667, 0.8333, 0.0672], ["N", 0.0, 0.0, 0.0672], ["N", 0.1667, 0.3333, 0.0672], ["N", 0.3333, 0.6667, 0.0672], ["N", 0.3333, 0.1667, 0.0672], ["N", 0.5, 0.5, 0.0672], ["N", 0.6667, 0.8333, 0.0672], ["N", 0.5, 0.0, 0.0672], ["N", 0.6667, 0.3333, 0.0672], ["N", 0.8333, 0.6667, 0.0672], ["N", 0.8333, 0.1667, 0.0672], ["Ga", 0.0, 0.5, 0.1079], ["Ga", 0.1667, 0.8333, 0.1079], ["Ga", 0.0, 0.0, 0.1079], ["Ga", 0.1667, 0.3333, 0.1079], ["Ga", 0.3333, 0.6667, 0.1079], ["Ga", 0.3333, 0.1667, 0.1079], ["Ga", 0.5, 0.5, 0.1079], ["Ga", 0.6667, 0.8333, 0.1079], ["Ga", 0.5, 0.0, 0.1079], ["Ga", 0.6667, 0.3333, 0.1079], ["Ga", 0.8333, 0.6667, 0.1079], ["Ga", 0.8333, 0.1667, 0.1079], ["N", 0.1667, 0.6667, 0.1212], ["N", 0.3333, 1.0, 0.1212], ["N", 0.1667, 0.1667, 0.1212], ["N", 0.3333, 0.5, 0.1212], ["N", 0.5, 0.8333, 0.1212], ["N", 0.5, 0.3333, 0.1212], ["N", 0.6667, 0.6667, 0.1212], ["N", 0.8333, 1.0, 0.1212], ["N", 0.6667, 0.1667, 0.1212], ["N", 0.8333, 0.5, 0.1212], ["N", 0.0, 0.8333, 0.1212], ["N", 1.0, 0.3333, 0.1212], ["Ga", 0.1667, 0.6667, 0.1618], ["Ga", 0.3333, 1.0, 0.1618], ["Ga", 0.1667, 0.1667, 0.1618], ["Ga", 0.3333, 0.5, 0.1618], ["Ga", 0.5, 0.8333, 0.1618], ["Ga", 0.5, 0.3333, 0.1618], ["Ga", 0.6667, 0.6667, 0.1618], ["Ga", 0.8333, 1.0, 0.1618], ["Ga", 0.6667, 0.1667, 0.1618], ["Ga", 0.8333, 0.5, 0.1618], ["Ga", 0.0, 0.8333, 0.1618], ["Ga", 1.0, 0.3333, 0.1618], ["N", 0.0, 0.5, 0.1751], ["N", 0.1667, 0.8333, 0.1751], ["N", 0.0, 0.0, 0.1751], ["N", 0.1667, 0.3333, 0.1751], ["N", 0.3333, 0.6667, 0.1751], ["N", 0.3333, 0.1667, 0.1751], ["N", 0.5, 0.5, 0.1751], ["N", 0.6667, 0.8333, 0.1751], ["N", 0.5, 0.0, 0.1751], ["N", 0.6667, 0.3333, 0.1751], ["N", 0.8333, 0.6667, 0.1751], ["N", 0.8333, 0.1667, 0.1751], ["Ga", 0.0, 0.5, 0.2157], ["Ga", 0.1667, 0.8333, 0.2157], ["Ga", 0.0, 0.0, 0.2157], ["Ga", 0.1667, 0.3333, 0.2157], ["Ga", 0.3333, 0.6667, 0.2157], ["Ga", 0.3333, 0.1667, 0.2157], ["Ga", 0.5, 0.5, 0.2157], ["Ga", 0.6667, 0.8333, 0.2157], ["Ga", 0.5, 0.0, 0.2157], ["Ga", 0.6667, 0.3333, 0.2157], ["Ga", 0.8333, 0.6667, 0.2157], ["Ga", 0.8333, 0.1667, 0.2157], ["N", 0.1667, 0.6667, 0.229], ["N", 0.3333, 1.0, 0.229], ["N", 0.1667, 0.1667, 0.229], ["N", 0.3333, 0.5, 0.229], ["N", 0.5, 0.8333, 0.229], ["N", 0.5, 0.3333, 0.229], ["N", 0.6667, 0.6667, 0.229], ["N", 0.8333, 1.0, 0.229], ["N", 0.6667, 0.1667, 0.229], ["N", 0.8333, 0.5, 0.229], ["N", 0.0, 0.8333, 0.229], ["N", 1.0, 0.3333, 0.229], ["H", 0.3333, 1.0, 0.2502], ["H", 0.1667, 0.1667, 0.2502], ["H", 0.3333, 0.5, 0.2502], ["H", 0.5, 0.8333, 0.2502], ["H", 0.6667, 0.6667, 0.2502], ["H", 0.6667, 0.1667, 0.2502], ["H", 0.8333, 0.5, 0.2502], ["H", 0.0, 0.8333, 0.2502], ["H", 1.0, 0.3333, 0.2502], ["O", 0.5167, 0.5825, 0.752], ["Ga", 0.1504, 0.6525, 0.6296], ["Al", 0.413, 0.3598, 0.8357], ["O", 0.4617, 0.0368, 0.8617], ["Al", 0.0577, 0.5822, 0.6925], ["O", 0.0821, 0.893, 0.6723], ["N", 0.0392, 0.3878, 0.9123], ["O", 0.5639, 0.1623, 0.7252], ["O", 0.3388, 0.4049, 0.8071], ["O", 0.8748, 0.2349, 0.8623], ["O", 0.6709, 0.1183, 0.6728], ["N", 0.1456, 0.8264, 0.8632], ["N", 0.9326, 0.9655, 0.8635], ["Ga", 0.0372, 0.3692, 0.7418], ["Ga", 0.2033, 0.9774, 0.7764], ["N", 0.8284, 0.1468, 0.622], ["Ga", 0.109, 0.5634, 0.8976], ["O", 0.1183, 0.1688, 0.6715], ["Ga", 0.0112, 0.8394, 0.6357], ["Ga", 0.5517, 0.1713, 0.8904], ["Ga", 0.8347, 0.4943, 0.64], ["O", 0.2175, 0.0005, 0.816], ["Ga", 0.1463, 0.2635, 0.7929], ["O", 0.0054, 0.5372, 0.8611], ["O", 0.4017, 0.6987, 0.7734], ["O", 0.6885, 0.3278, 0.6233], ["O", 0.5024, 0.4919, 0.8605], ["N", 0.8656, 0.8318, 0.9184], ["Al", 0.7818, 0.798, 0.8797], ["O", 0.3182, 0.1564, 0.9627], ["Al", 0.8521, 0.3783, 0.8516], ["N", 0.1696, 0.8648, 0.9583], ["N", 0.1725, 0.1272, 0.9143], ["N", 0.8554, 0.4756, 0.6813], ["N", 0.2906, 0.6825, 0.8794], ["O", 0.8661, 0.0699, 0.9136], ["O", 0.6957, 0.8279, 0.6185], ["Ga", 0.4483, 0.2199, 0.7083], ["Ga", 0.8785, 0.2333, 0.9017], ["Ga", 0.0111, 0.7867, 0.9362], ["Ga", 0.6351, 0.467, 0.8847], ["Ga", 0.9851, 0.9875, 0.6838], ["O", 0.5146, 0.2811, 0.8241], ["Ga", 0.5371, 0.9316, 0.6867], ["N", 0.9872, 0.482, 0.6215], ["Ga", 0.7357, 0.2866, 0.7472], ["Ga", 0.4213, 0.6012, 0.8836], ["N", 0.3262, 0.9101, 0.7684], ["O", 0.5994, 0.4045, 0.7209], ["N", 0.2821, 0.2004, 0.8554], ["O", 0.1137, 0.4824, 0.7102], ["N", 0.7096, 0.9848, 0.8256], ["Al", 0.361, 0.4911, 0.9462], ["Ga", 0.5491, 0.7637, 0.7465], ["Ga", 0.659, 0.1466, 0.6347], ["Ga", 0.1097, 0.0431, 0.8422], ["N", 0.0656, 0.3619, 0.78], ["O", 0.1737, 0.1347, 0.7712], ["O", 0.3704, 0.9186, 0.6987], ["O", 0.2942, 0.6046, 0.9584], ["O", 0.7029, 0.8277, 0.9615], ["Ga", 0.7058, 0.6706, 0.9429], ["Ga", 0.97, 0.6855, 0.8779], ["O", 0.3357, 0.2321, 0.6205], ["O", 0.8481, 0.6513, 0.9635], ["Ga", 0.4473, 0.9816, 0.738], ["Ga", 0.4659, 0.4176, 0.6554], ["Al", 0.6668, 0.1651, 0.9499], ["O", 0.6021, 0.7702, 0.8745], ["O", 0.9984, 0.0379, 0.9642], ["O", 0.1903, 0.6505, 0.6666], ["N", 0.3636, 0.4616, 0.9094], ["Ga", 0.3126, 0.8788, 0.8841], ["Ga", 0.4558, 0.5715, 0.7892], ["O", 0.6464, 0.4878, 0.7868], ["O", 0.6918, 0.1786, 0.9137], ["O", 0.8407, 0.4071, 0.8159], ["N", 0.8076, 0.6576, 0.7285], ["Ga", 0.1526, 0.3479, 0.6886], ["O", 0.3133, 0.6534, 0.6202], ["Ga", 0.8795, 0.8401, 0.7433], ["Ga", 0.7227, 0.8821, 0.7978], ["Ga", 0.5521, 0.8251, 0.8397], ["O", 0.4996, 0.0106, 0.6208], ["Ga", 0.8247, 0.2795, 0.6897], ["O", 0.5205, 0.7826, 0.6674], ["O", 0.6459, 0.5781, 0.6716], ["Ga", 0.163, 0.1713, 0.6344], ["O", 0.9797, 0.4852, 0.9632], ["Ga", 0.1894, 0.6953, 0.8435], ["O", 0.8234, 0.8911, 0.663], ["Ga", 0.9995, 0.02, 0.9005], ["N", 0.5858, 0.9194, 0.7248], ["O", 0.1372, 0.6379, 0.8051], ["O", 0.7909, 0.649, 0.8691], ["N", 0.7475, 0.8806, 0.7611], ["N", 0.9871, 0.6279, 0.9146], ["Al", 0.2048, 0.9067, 0.6996], ["O", 0.3217, 0.4612, 0.6682], ["O", 0.3894, 0.0055, 0.9126], ["O", 0.1622, 0.3007, 0.7251], ["N", 0.1953, 0.3357, 0.9619], ["O", 0.0368, 0.1392, 0.8208], ["Ga", 0.8787, 0.0873, 0.8434], ["O", 0.4686, 0.2768, 0.6725], ["Al", 0.168, 0.1645, 0.9501], ["O", 0.4977, 0.0458, 0.963], ["O", 0.7083, 0.3361, 0.9609], ["O", 0.1512, 0.8132, 0.6193], ["Al", 0.3114, 0.7694, 0.7908], ["O", 0.9839, 0.3102, 0.669], ["Ga", 0.7889, 0.0331, 0.7324], ["O", 0.7035, 0.5251, 0.9216], ["Al", 0.3332, 0.0134, 0.9466], ["O", 0.1314, 0.3137, 0.6195], ["Al", 0.8355, 0.988, 0.9466], ["O", 0.5325, 0.54, 0.6245], ["O", 0.4896, 0.2909, 0.8992], ["Ga", 0.3136, 0.2759, 0.894], ["N", 0.0089, 0.0003, 0.6205], ["O", 0.0215, 0.8299, 0.7641], ["Al", 0.6633, 0.3513, 0.8012], ["Al", 0.8361, 0.9849, 0.6319], ["O", 0.3793, 0.7953, 0.8262], ["O", 0.5249, 0.5452, 0.9624], ["Ga", 0.3565, 0.6386, 0.6578], ["O", 0.7068, 0.3515, 0.8708], ["N", 0.9181, 0.4782, 0.7566], ["Al", 0.9916, 0.4707, 0.7914], ["N", 0.8486, 0.2274, 0.7268], ["N", 0.8404, 0.6664, 0.6265], ["Ga", 0.1014, 0.4312, 0.9483], ["Ga", 0.9708, 0.6579, 0.7446], ["Al", 0.8397, 0.5033, 0.9419], ["O", 0.092, 0.73, 0.7132], ["Ga", 0.1447, 0.1318, 0.7326], ["Al", 0.692, 0.6949, 0.6422], ["N", 0.2638, 0.0732, 0.7188], ["O", 0.7863, 0.114, 0.9631], ["Ga", 0.3772, 0.1052, 0.8383], ["N", 0.9476, 0.0035, 0.7212], ["Ga", 0.6514, 0.5295, 0.7508], ["Al", 0.7292, 0.5327, 0.6977], ["O", 0.6451, 0.2219, 0.779], ["O", 0.5839, 0.7077, 0.8132], ["Al", 0.9838, 0.3169, 0.6326]]}, "structure_after_r2scan": {"lattice_angstrom": [[9.567, 5.524, 0.0], [-9.567, 5.524, 0.0], [0.0, 0.0, 48.153]], "sites_fractional": [["Ga", 0.9933, 0.4957, 0.5815], ["Ga", 0.1662, 0.8354, 0.5804], ["Ga", 0.0024, 0.0013, 0.5809], ["Ga", 0.1644, 0.3329, 0.5814], ["Ga", 0.3349, 0.6656, 0.5824], ["Ga", 0.3343, 0.1739, 0.5841], ["Ga", 0.5017, 0.5011, 0.5859], ["Ga", 0.6654, 0.83, 0.5806], ["Ga", 0.4968, 0.0, 0.5835], ["Ga", 0.6673, 0.3327, 0.5837], ["Ga", 0.8327, 0.6671, 0.5849], ["Ga", 0.8295, 0.1617, 0.5818], ["N", 0.166, 0.6652, 0.5694], ["N", 0.3321, 0.0046, 0.5699], ["N", 0.1673, 0.1688, 0.5682], ["N", 0.3355, 0.4989, 0.5704], ["N", 0.4987, 0.8333, 0.5696], ["N", 0.5036, 0.3372, 0.5707], ["N", 0.666, 0.6628, 0.5696], ["N", 0.8327, 0.9982, 0.5682], ["N", 0.6652, 0.1669, 0.5692], ["N", 0.8299, 0.5011, 0.5696], ["N", 0.9969, 0.8308, 0.5688], ["N", 0.9965, 0.3313, 0.5685], ["Ga", 0.1667, 0.6662, 0.5287], ["Ga", 0.3338, 0.0017, 0.5291], ["Ga", 0.1673, 0.1669, 0.5284], ["Ga", 0.3346, 0.4998, 0.5293], ["Ga", 0.4998, 0.8338, 0.5289], ["Ga", 0.5008, 0.3344, 0.5298], ["Ga", 0.6667, 0.6651, 0.5292], ["Ga", 0.8335, 0.0002, 0.5282], ["Ga", 0.6665, 0.1671, 0.529], ["Ga", 0.8322, 0.5004, 0.5291], ["Ga", 0.9986, 0.8322, 0.5286], ["Ga", 0.9994, 0.3328, 0.5284], ["N", 0.0, 0.5, 0.5154], ["N", 0.1667, 0.8333, 0.5154], ["N", 0.0, 0.0, 0.5154], ["N", 0.1667, 0.3333, 0.5154], ["N", 0.3333, 0.6667, 0.5154], ["N", 0.3333, 0.1667, 0.5154], ["N", 0.5, 0.5, 0.5154], ["N", 0.6667, 0.8333, 0.5154], ["N", 0.5, 0.0, 0.5154], ["N", 0.6667, 0.3333, 0.5154], ["N", 0.8333, 0.6667, 0.5154], ["N", 0.8333, 0.1667, 0.5154], ["Ga", 0.0, 0.5, 0.4748], ["Ga", 0.1667, 0.8333, 0.4748], ["Ga", 0.0, 0.0, 0.4748], ["Ga", 0.1667, 0.3333, 0.4748], ["Ga", 0.3333, 0.6667, 0.4748], ["Ga", 0.3333, 0.1667, 0.4748], ["Ga", 0.5, 0.5, 0.4748], ["Ga", 0.6667, 0.8333, 0.4748], ["Ga", 0.5, 0.0, 0.4748], ["Ga", 0.6667, 0.3333, 0.4748], ["Ga", 0.8333, 0.6667, 0.4748], ["Ga", 0.8333, 0.1667, 0.4748], ["N", 0.1667, 0.6667, 0.4615], ["N", 0.3333, 1.0, 0.4615], ["N", 0.1667, 0.1667, 0.4615], ["N", 0.3333, 0.5, 0.4615], ["N", 0.5, 0.8333, 0.4615], ["N", 0.5, 0.3333, 0.4615], ["N", 0.6667, 0.6667, 0.4615], ["N", 0.8333, 1.0, 0.4615], ["N", 0.6667, 0.1667, 0.4615], ["N", 0.8333, 0.5, 0.4615], ["N", 0.0, 0.8333, 0.4615], ["N", 1.0, 0.3333, 0.4615], ["Ga", 0.1667, 0.6667, 0.4209], ["Ga", 0.3333, 1.0, 0.4209], ["Ga", 0.1667, 0.1667, 0.4209], ["Ga", 0.3333, 0.5, 0.4209], ["Ga", 0.5, 0.8333, 0.4209], ["Ga", 0.5, 0.3333, 0.4209], ["Ga", 0.6667, 0.6667, 0.4209], ["Ga", 0.8333, 1.0, 0.4209], ["Ga", 0.6667, 0.1667, 0.4209], ["Ga", 0.8333, 0.5, 0.4209], ["Ga", 0.0, 0.8333, 0.4209], ["Ga", 1.0, 0.3333, 0.4209], ["N", 0.0, 0.5, 0.4076], ["N", 0.1667, 0.8333, 0.4076], ["N", 0.0, 0.0, 0.4076], ["N", 0.1667, 0.3333, 0.4076], ["N", 0.3333, 0.6667, 0.4076], ["N", 0.3333, 0.1667, 0.4076], ["N", 0.5, 0.5, 0.4076], ["N", 0.6667, 0.8333, 0.4076], ["N", 0.5, 0.0, 0.4076], ["N", 0.6667, 0.3333, 0.4076], ["N", 0.8333, 0.6667, 0.4076], ["N", 0.8333, 0.1667, 0.4076], ["Ga", 0.0, 0.5, 0.3669], ["Ga", 0.1667, 0.8333, 0.3669], ["Ga", 0.0, 0.0, 0.3669], ["Ga", 0.1667, 0.3333, 0.3669], ["Ga", 0.3333, 0.6667, 0.3669], ["Ga", 0.3333, 0.1667, 0.3669], ["Ga", 0.5, 0.5, 0.3669], ["Ga", 0.6667, 0.8333, 0.3669], ["Ga", 0.5, 0.0, 0.3669], ["Ga", 0.6667, 0.3333, 0.3669], ["Ga", 0.8333, 0.6667, 0.3669], ["Ga", 0.8333, 0.1667, 0.3669], ["N", 0.1667, 0.6667, 0.3536], ["N", 0.3333, 1.0, 0.3536], ["N", 0.1667, 0.1667, 0.3536], ["N", 0.3333, 0.5, 0.3536], ["N", 0.5, 0.8333, 0.3536], ["N", 0.5, 0.3333, 0.3536], ["N", 0.6667, 0.6667, 0.3536], ["N", 0.8333, 1.0, 0.3536], ["N", 0.6667, 0.1667, 0.3536], ["N", 0.8333, 0.5, 0.3536], ["N", 0.0, 0.8333, 0.3536], ["N", 1.0, 0.3333, 0.3536], ["H", 0.3333, 1.0, 0.3325], ["H", 0.1667, 0.1667, 0.3325], ["H", 0.3333, 0.5, 0.3325], ["H", 0.5, 0.8333, 0.3325], ["H", 0.6667, 0.6667, 0.3325], ["H", 0.6667, 0.1667, 0.3325], ["H", 0.8333, 0.5, 0.3325], ["H", 0.0, 0.8333, 0.3325], ["H", 1.0, 0.3333, 0.3325], ["Ga", 0.9978, 0.4997, 0.0011], ["Ga", 0.1645, 0.836, 0.9965], ["Ga", 0.0001, 0.0021, 0.002], ["Ga", 0.1731, 0.3341, 0.0007], ["Ga", 0.3265, 0.6598, 0.9966], ["Ga", 0.3355, 0.1665, 0.0011], ["Ga", 0.5054, 0.5055, 0.0005], ["Ga", 0.6676, 0.8309, 0.9997], ["Ga", 0.4983, 0.0017, 0.0007], ["Ga", 0.6719, 0.3361, 0.9995], ["Ga", 0.8378, 0.6675, 0.0024], ["Ga", 0.8316, 0.1618, 0.0008], ["N", 0.1669, 0.6688, 0.0119], ["N", 0.3318, 0.9982, 0.0137], ["N", 0.1693, 0.1666, 0.0145], ["N", 0.3378, 0.5034, 0.0138], ["N", 0.4972, 0.8302, 0.0105], ["N", 0.5044, 0.3361, 0.0122], ["N", 0.6711, 0.6685, 0.0141], ["N", 0.831, 0.9973, 0.0144], ["N", 0.6674, 0.1678, 0.0136], ["N", 0.8332, 0.4995, 0.0145], ["N", 0.0015, 0.8357, 0.0135], ["N", 0.0005, 0.3308, 0.0128], ["Ga", 0.1677, 0.6681, 0.0528], ["Ga", 0.3322, 0.9989, 0.0538], ["Ga", 0.1672, 0.167, 0.0544], ["Ga", 0.334, 0.5012, 0.0538], ["Ga", 0.4988, 0.832, 0.0527], ["Ga", 0.5009, 0.3339, 0.0535], ["Ga", 0.6673, 0.6671, 0.0543], ["Ga", 0.8328, 0.9995, 0.0544], ["Ga", 0.6667, 0.167, 0.054], ["Ga", 0.8332, 0.4995, 0.0546], ["Ga", 0.0013, 0.8339, 0.0539], ["Ga", 0.0002, 0.3328, 0.0537], ["N", 0.0, 0.5, 0.0672], ["N", 0.1667, 0.8333, 0.0672], ["N", 0.0, 0.0, 0.0672], ["N", 0.1667, 0.3333, 0.0672], ["N", 0.3333, 0.6667, 0.0672], ["N", 0.3333, 0.1667, 0.0672], ["N", 0.5, 0.5, 0.0672], ["N", 0.6667, 0.8333, 0.0672], ["N", 0.5, 0.0, 0.0672], ["N", 0.6667, 0.3333, 0.0672], ["N", 0.8333, 0.6667, 0.0672], ["N", 0.8333, 0.1667, 0.0672], ["Ga", 0.0, 0.5, 0.1079], ["Ga", 0.1667, 0.8333, 0.1079], ["Ga", 0.0, 0.0, 0.1079], ["Ga", 0.1667, 0.3333, 0.1079], ["Ga", 0.3333, 0.6667, 0.1079], ["Ga", 0.3333, 0.1667, 0.1079], ["Ga", 0.5, 0.5, 0.1079], ["Ga", 0.6667, 0.8333, 0.1079], ["Ga", 0.5, 0.0, 0.1079], ["Ga", 0.6667, 0.3333, 0.1079], ["Ga", 0.8333, 0.6667, 0.1079], ["Ga", 0.8333, 0.1667, 0.1079], ["N", 0.1667, 0.6667, 0.1212], ["N", 0.3333, 1.0, 0.1212], ["N", 0.1667, 0.1667, 0.1212], ["N", 0.3333, 0.5, 0.1212], ["N", 0.5, 0.8333, 0.1212], ["N", 0.5, 0.3333, 0.1212], ["N", 0.6667, 0.6667, 0.1212], ["N", 0.8333, 1.0, 0.1212], ["N", 0.6667, 0.1667, 0.1212], ["N", 0.8333, 0.5, 0.1212], ["N", 0.0, 0.8333, 0.1212], ["N", 1.0, 0.3333, 0.1212], ["Ga", 0.1667, 0.6667, 0.1618], ["Ga", 0.3333, 1.0, 0.1618], ["Ga", 0.1667, 0.1667, 0.1618], ["Ga", 0.3333, 0.5, 0.1618], ["Ga", 0.5, 0.8333, 0.1618], ["Ga", 0.5, 0.3333, 0.1618], ["Ga", 0.6667, 0.6667, 0.1618], ["Ga", 0.8333, 1.0, 0.1618], ["Ga", 0.6667, 0.1667, 0.1618], ["Ga", 0.8333, 0.5, 0.1618], ["Ga", 0.0, 0.8333, 0.1618], ["Ga", 1.0, 0.3333, 0.1618], ["N", 0.0, 0.5, 0.1751], ["N", 0.1667, 0.8333, 0.1751], ["N", 0.0, 0.0, 0.1751], ["N", 0.1667, 0.3333, 0.1751], ["N", 0.3333, 0.6667, 0.1751], ["N", 0.3333, 0.1667, 0.1751], ["N", 0.5, 0.5, 0.1751], ["N", 0.6667, 0.8333, 0.1751], ["N", 0.5, 0.0, 0.1751], ["N", 0.6667, 0.3333, 0.1751], ["N", 0.8333, 0.6667, 0.1751], ["N", 0.8333, 0.1667, 0.1751], ["Ga", 0.0, 0.5, 0.2157], ["Ga", 0.1667, 0.8333, 0.2157], ["Ga", 0.0, 0.0, 0.2157], ["Ga", 0.1667, 0.3333, 0.2157], ["Ga", 0.3333, 0.6667, 0.2157], ["Ga", 0.3333, 0.1667, 0.2157], ["Ga", 0.5, 0.5, 0.2157], ["Ga", 0.6667, 0.8333, 0.2157], ["Ga", 0.5, 0.0, 0.2157], ["Ga", 0.6667, 0.3333, 0.2157], ["Ga", 0.8333, 0.6667, 0.2157], ["Ga", 0.8333, 0.1667, 0.2157], ["N", 0.1667, 0.6667, 0.229], ["N", 0.3333, 1.0, 0.229], ["N", 0.1667, 0.1667, 0.229], ["N", 0.3333, 0.5, 0.229], ["N", 0.5, 0.8333, 0.229], ["N", 0.5, 0.3333, 0.229], ["N", 0.6667, 0.6667, 0.229], ["N", 0.8333, 1.0, 0.229], ["N", 0.6667, 0.1667, 0.229], ["N", 0.8333, 0.5, 0.229], ["N", 0.0, 0.8333, 0.229], ["N", 1.0, 0.3333, 0.229], ["H", 0.3333, 1.0, 0.2502], ["H", 0.1667, 0.1667, 0.2502], ["H", 0.3333, 0.5, 0.2502], ["H", 0.5, 0.8333, 0.2502], ["H", 0.6667, 0.6667, 0.2502], ["H", 0.6667, 0.1667, 0.2502], ["H", 0.8333, 0.5, 0.2502], ["H", 0.0, 0.8333, 0.2502], ["H", 1.0, 0.3333, 0.2502], ["O", 0.5121, 0.5917, 0.7532], ["Ga", 0.1466, 0.6558, 0.6299], ["Al", 0.4124, 0.3653, 0.8352], ["O", 0.4584, 0.0402, 0.8616], ["Al", 0.0543, 0.5911, 0.6931], ["O", 0.0789, 0.8989, 0.6726], ["N", 0.0416, 0.3907, 0.9117], ["O", 0.5616, 0.1764, 0.7258], ["O", 0.3333, 0.4101, 0.8073], ["O", 0.8738, 0.24, 0.8623], ["O", 0.6678, 0.1264, 0.6732], ["N", 0.1437, 0.8305, 0.8637], ["N", 0.9297, 0.9701, 0.8634], ["Ga", 0.035, 0.378, 0.7419], ["Ga", 0.1963, 0.984, 0.7767], ["N", 0.8263, 0.1497, 0.6222], ["Ga", 0.1082, 0.5664, 0.897], ["O", 0.1127, 0.1745, 0.6714], ["Ga", 0.0095, 0.8441, 0.6361], ["Ga", 0.5506, 0.175, 0.8901], ["Ga", 0.833, 0.4984, 0.6403], ["O", 0.2114, 0.0055, 0.8162], ["Ga", 0.1416, 0.2709, 0.793], ["O", 0.0032, 0.5409, 0.8611], ["O", 0.3928, 0.7076, 0.773], ["O", 0.6881, 0.3311, 0.6232], ["O", 0.5016, 0.4959, 0.8603], ["N", 0.8633, 0.8372, 0.9188], ["Al", 0.7788, 0.8027, 0.8794], ["O", 0.3176, 0.1586, 0.9627], ["Al", 0.8503, 0.3823, 0.8514], ["N", 0.1686, 0.8683, 0.9583], ["N", 0.1725, 0.1274, 0.914], ["N", 0.852, 0.4836, 0.6816], ["N", 0.2899, 0.685, 0.879], ["O", 0.8677, 0.076, 0.9137], ["O", 0.6953, 0.8313, 0.6183], ["Ga", 0.4427, 0.2296, 0.7084], ["Ga", 0.8773, 0.2376, 0.9015], ["Ga", 0.0095, 0.7881, 0.9362], ["Ga", 0.6332, 0.47, 0.8845], ["Ga", 0.9817, 0.993, 0.6843], ["O", 0.5102, 0.2823, 0.8236], ["Ga", 0.5333, 0.9411, 0.6875], ["N", 0.9851, 0.4848, 0.6216], ["Ga", 0.7356, 0.2926, 0.7478], ["Ga", 0.4205, 0.6044, 0.8833], ["N", 0.3224, 0.922, 0.7686], ["O", 0.5864, 0.416, 0.7199], ["N", 0.2809, 0.2066, 0.8552], ["O", 0.1109, 0.4904, 0.7101], ["N", 0.7031, 0.9882, 0.8262], ["Al", 0.3617, 0.4935, 0.946], ["Ga", 0.5445, 0.7734, 0.747], ["Ga", 0.6571, 0.1501, 0.6351], ["Ga", 0.1067, 0.0525, 0.842], ["N", 0.0659, 0.3729, 0.78], ["O", 0.1666, 0.1407, 0.7715], ["O", 0.3676, 0.9296, 0.699], ["O", 0.2953, 0.6064, 0.9587], ["O", 0.7027, 0.8284, 0.9616], ["Ga", 0.7049, 0.6715, 0.9426], ["Ga", 0.9685, 0.6895, 0.8781], ["O", 0.3302, 0.2296, 0.6199], ["O", 0.8472, 0.6519, 0.9635], ["Ga", 0.445, 0.9944, 0.7385], ["Ga", 0.4645, 0.4301, 0.6567], ["Al", 0.666, 0.1656, 0.9496], ["O", 0.5996, 0.7744, 0.8746], ["O", 0.9982, 0.04, 0.9641], ["O", 0.1859, 0.6595, 0.6669], ["N", 0.3631, 0.4649, 0.9092], ["Ga", 0.3111, 0.8822, 0.884], ["Ga", 0.4398, 0.5787, 0.7892], ["O", 0.6469, 0.4853, 0.786], ["O", 0.6901, 0.1807, 0.9135], ["O", 0.8382, 0.4105, 0.8158], ["N", 0.8014, 0.664, 0.729], ["Ga", 0.1487, 0.355, 0.6888], ["O", 0.3098, 0.6573, 0.6206], ["Ga", 0.8728, 0.8465, 0.7439], ["Ga", 0.7138, 0.8852, 0.7983], ["Ga", 0.5442, 0.8295, 0.8402], ["O", 0.4988, 0.0146, 0.6207], ["Ga", 0.8217, 0.2876, 0.6902], ["O", 0.5166, 0.7941, 0.6676], ["O", 0.6436, 0.5868, 0.6716], ["Ga", 0.1613, 0.1741, 0.6347], ["O", 0.9795, 0.4857, 0.963], ["Ga", 0.1859, 0.7015, 0.8432], ["O", 0.8212, 0.8944, 0.6631], ["Ga", 0.9989, 0.0246, 0.9001], ["N", 0.5818, 0.93, 0.7254], ["O", 0.1318, 0.6474, 0.8048], ["O", 0.7895, 0.654, 0.8695], ["N", 0.7419, 0.8885, 0.7615], ["N", 0.9858, 0.6299, 0.9147], ["Al", 0.2018, 0.9147, 0.7002], ["O", 0.3186, 0.471, 0.6686], ["O", 0.3897, 0.008, 0.9127], ["O", 0.1583, 0.3074, 0.7251], ["N", 0.1953, 0.3375, 0.9616], ["O", 0.0331, 0.1483, 0.8211], ["Ga", 0.8735, 0.0908, 0.8434], ["O", 0.4586, 0.2819, 0.6721], ["Al", 0.1676, 0.1663, 0.9498], ["O", 0.4967, 0.0479, 0.9631], ["O", 0.7086, 0.337, 0.9608], ["O", 0.1479, 0.8162, 0.6192], ["Al", 0.3052, 0.7802, 0.7907], ["O", 0.9797, 0.3165, 0.6692], ["Ga", 0.785, 0.0407, 0.7326], ["O", 0.703, 0.5262, 0.9215], ["Al", 0.3325, 0.0164, 0.9462], ["O", 0.1289, 0.316, 0.6196], ["Al", 0.8353, 0.9861, 0.9458], ["O", 0.5314, 0.5438, 0.6244], ["O", 0.4883, 0.2939, 0.8993], ["Ga", 0.3128, 0.2787, 0.8938], ["N", 0.0068, 0.0035, 0.6205], ["O", 0.0153, 0.8365, 0.7645], ["Al", 0.6602, 0.3494, 0.801], ["Al", 0.8342, 0.9882, 0.6322], ["O", 0.3737, 0.8026, 0.8261], ["O", 0.5247, 0.5456, 0.9624], ["Ga", 0.3531, 0.6489, 0.6587], ["O", 0.705, 0.3546, 0.8708], ["N", 0.9153, 0.4839, 0.7562], ["Al", 0.9885, 0.4786, 0.7913], ["N", 0.8472, 0.2347, 0.7269], ["N", 0.8395, 0.6701, 0.6264], ["Ga", 0.1021, 0.4337, 0.9478], ["Ga", 0.9643, 0.6642, 0.7449], ["Al", 0.8393, 0.5044, 0.9416], ["O", 0.0881, 0.738, 0.7137], ["Ga", 0.139, 0.1381, 0.7329], ["Al", 0.6921, 0.6991, 0.6417], ["N", 0.2593, 0.0819, 0.7189], ["O", 0.7841, 0.1129, 0.963], ["Ga", 0.3726, 0.1084, 0.8383], ["N", 0.9423, 0.0093, 0.7214], ["Ga", 0.6429, 0.5339, 0.751], ["Al", 0.7251, 0.5411, 0.6981], ["O", 0.6477, 0.2191, 0.7796], ["O", 0.5716, 0.7115, 0.8131], ["Al", 0.9821, 0.3201, 0.6329]]}, "definitions": "The barrier for holes is the channel's valence edge less the insulator's, and that for electrons is the insulator's conduction edge less the channel's. By our own rule, the glass's valence edge passes over one filled level for every 20 anions, which in oxides usually puts it 0.2 to 0.7 eV under the highest, and with nitrogen can put it further. Its conduction edge passes over up to as many empty levels that are spread over fewer than ten atoms.", "run_times": ["r²SCAN and HSE06 on the channel's crystal (4 atoms): 11 s on 16 vCPUs (Intel Xeon).", "melt, quench and vibrations of the glass with PET-MAD, 6 runs (129 atoms): 3,050 to 4,004 s each on 4 vCPUs (AMD EPYC).", "r²SCAN relaxation of the glass in the DFT code, 6 runs (129 atoms): 147 to 541 s each on 16 vCPUs (AMD EPYC, Intel Xeon).", "levels of the glass in the DFT code, once with HSE06 and twice with dielectric-dependent PBE0, 6 runs (129 atoms): 323 to 1,130 s each on 16 vCPUs (AMD EPYC, Intel Xeon).", "melt and quench of the insulator on the channel with PET-MAD, 10 runs (314 atoms): 800 to 1,915 s each on 16 vCPUs (AMD EPYC, Intel Xeon).", "r²SCAN relaxation of the stack in the DFT code, 10 runs (404 atoms): 433 to 1,512 s each on 16 vCPUs (Intel Xeon)."]}